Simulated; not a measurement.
{"title": "On fluorinated α-Al₂O₃(0001), with 10.2 F per nm², one Al atom takes 2 CH₃COO in exchange for the surface's halide", "sort": "ligand exchange", "process": "A model of a step in thermal atomic layer etching. Materials and reagents are varied systematically, so this pair needn't be a known or workable etch.", "surface": "fluorinated α-Al₂O₃(0001), with 10.2 F per nm². The reacting atom is one of the top Al atoms, chosen for its bonds to F. As prepared it has 2 O and 2 F as neighbours, of which 1 F is terminal. But the starting surface here is a rebuilt form that a search found, 0.97 eV below the prepared one in r²SCAN+rVV10, in which the Al atom has moved 5.5 Å and has 3 F and 3 O as neighbours.", "notation": "Each energy is that of its equation's right side less the left, so it's negative where energy is released. What isn't in square brackets is a gas.", "series": [{"series": "On fluorides and fluorinated surfaces, a metal atom takes 2 CH₃COO in exchange for the surface's halide", "what_changes": "the surface", "here": "fluorinated α-Al₂O₃(0001), with 10.2 F per nm²"}, {"series": "On fluorinated α-Al₂O₃(0001), with 10.2 F per nm², one Al atom takes 2 of an anionic ligand in exchange for the surface's halide", "what_changes": "the ligand", "here": "CH₃COO"}, {"series": "On fluorinated α-Al₂O₃(0001), with 10.2 F per nm², one Al atom takes one CH₃COO after another", "what_changes": "their number", "here": 2}], "method": {"slab": "The slab was cut from the bulk crystal, with 4 Al–O₃–Al layers, of which the lowest is held. Some of the top layer's O were each exchanged for two F, at places that were sought with the learned potential PET-MAD and ranked in r²SCAN+rVV10. Its back has the same ending, which is held too. For this record DFT relaxed all but the 42 held atoms of the slab's 154 (Al₅₆O₇₀F₂₈), in a periodic cell of 12.58 by 12.58 Å at 120° (1.37 nm²) that is 30 Å high.", "dft": "Plane-wave PAW DFT in our DFT code, with a cutoff of 570 eV (around which the plane waves fade out), the Γ point alone, Gaussian smearing of 0.02 eV and a dipole correction. Each gas is one molecule in a box, at the same cutoff. Structures were converged on r²SCAN+rVV10's own forces, to 0.03 eV/Å unless a doubt says otherwise, by our optimiser, in which a learned potential only chooses the next point. Each energy is then a single point with a search for lower electronic states, magnetic ones included. The values in HSE06-D3(BJ), rev-vdW-DF2, RPBE and ωB97M-V are such single points on r²SCAN+rVV10's structures, and not those methods' own minima or saddles. RPBE has no dispersion term, so can put a state that dispersion binds, as it does a large adsorbed molecule, far too high.", "search": "Each changed surface was searched with the potential PET-MAD-S 1.6, learned from r²SCAN without spin, with D3(BJ) added, in 432 to 672 relaxations from random starts, short hot dynamics, ligands placed anew and hops of anions. Only forms in which every ligand is whole and bonded to the reacting atom, and no other metal atom has moved by over 1.6 Å, were counted. Those counts include a deeper search, from new starts and with more moves of anions, for the starting surface, the surface with 1 CH₃COO on its Al atom and 1 F fewer, the surface with 2 CH₃COO on its Al atom and 2 F fewer and the surface without its Al atom and 3 F. The prepared surface stays the start unless DFT puts another form over 0.1 eV lower. A further search began from a form of the state before that DFT had relaxed. The vacancy was also searched without the limit on moves, which found nothing over 0.1 eV below the given form. More starts were then made from these states' forms and their relatives' (with other ligands, or more or fewer, on this slab or a like one), and most were first relaxed and ranked with a second learned potential. Such a start led DFT to the given form of [the starting surface] and [the surface without its Al atom and 3 F]. This record's counts and times leave out that ranking, and the starts that weren't kept. Molecules' shapes and spins were searched with the learned potential OrbMol-v2. DFT relaxed the lowest one or few of each, and its own lowest is given. A lower form may exist."}, "known_errors": ["This sort missed our check against the temperatures at which chlorosilanes and TiCl₄ begin to etch fluoride powders, which tests only an order. Over 17 cases, the energy of an atom's whole removal from one flat face in r²SCAN+rVV10 put 28 of 38 like pairs (74%) in the measured order, where the mark was 75% and chance gives 50%. Those cases rest on seven slabs, and no other ligand or sort of surface was tested.", "A search with twice the effort and another seed led DFT to a form of one of the changed surfaces over 0.1 eV lower in 11 of 46 repeated cases (by up to 1.33 eV). Those repeats were made without any deeper search. On halides, slabs with 1.5 to 2.1 times the atoms changed 12 cases' energies by 0.076 eV on average (2.1% of their mean size), and by at most 0.22. VASP, on the same structures and where it found the same total moments, changed 26 cases' energies by 0.035 eV on average (1.3% of their mean size), and by at most 0.18. A finer k-mesh changed 24 cases' energies by 0.007 eV on average (0.2% of their mean size), and by at most 0.08.", "With two or more ligands on the atom, one search alone can miss a far lower form. ", "Molecules and crystals passed our check of the changes between like cases, against measured or tabulated enthalpies, which include the vibrations that these energies lack. r²SCAN+rVV10's mean errors, with their shares of the enthalpies' mean size, were 0.17 eV (5%) for 19 sublimations of halides, 0.10 eV (9%) for 13 gaseous dimers and adducts, 0.31 eV (33%) for 9 gas reactions that each exchange two to four F for Cl (half of it from InF₃ alone) and 0.33 eV (35%) for 4 reactions that form gaseous acetylacetonates. In the first two groups its values mostly lie above the enthalpies. On r²SCAN+rVV10's structures the four shares were 4, 8, 50 and 52% in HSE06-D3(BJ); 11, 10, 39 and 46% in rev-vdW-DF2; 43, 42, 41 and 53% in RPBE; 4, 5, 35 and 24% in ωB97M-V.", "Energies are electronic ones, extrapolated to no smearing, with no zero-point, thermal or entropy terms and no spin–orbit coupling. They hold for this slab and coverage, and the slab's size wasn't varied for this case.", "These are differences between minima. No barrier was calculated, nor any decomposition of the ligands, and each gas is the one written molecule, though some would condense or form larger ones."], "values": [{"quantity": "energy to take up the last ligand from its acid", "definition": "[the surface with 1 CH₃COO on its Al atom and 1 F fewer] + CH₃COOH → [the surface with 2 CH₃COO on its Al atom and 2 F fewer] + HF", "eV": {"r²SCAN+rVV10": -0.54, "HSE06-D3(BJ)": -0.61, "rev-vdW-DF2": -0.48, "RPBE": 0.11, "ωB97M-V": -0.61}, "agreement": "The 4 methods with dispersion agree on the sign, and span 0.13 eV, or 24% of r²SCAN+rVV10's value. RPBE, without dispersion, has the opposite sign to r²SCAN+rVV10."}, {"quantity": "energy for the atom to leave with its ligands", "definition": "[the surface with 2 CH₃COO on its Al atom and 2 F fewer] → [the surface without its Al atom and 3 F] + AlF(CH₃COO)₂", "eV": {"r²SCAN+rVV10": 5.7, "HSE06-D3(BJ)": 5.7, "rev-vdW-DF2": 5.14, "RPBE": 3.47, "ωB97M-V": 5.66}, "agreement": "The 4 methods with dispersion agree on the sign, and span 0.56 eV, or 10% of r²SCAN+rVV10's value. RPBE, without dispersion, has the same sign as r²SCAN+rVV10."}, {"quantity": "energy for the atom to leave as its plain halide", "definition": "[the starting surface] → [the surface without its Al atom and 3 F] + AlF₃", "eV": {"r²SCAN+rVV10": 4.46, "HSE06-D3(BJ)": 4.29, "rev-vdW-DF2": 3.89, "RPBE": 2.86, "ωB97M-V": 4.3}, "agreement": "The 4 methods with dispersion agree on the sign, and span 0.57 eV, or 13% of r²SCAN+rVV10's value. RPBE, without dispersion, has the same sign as r²SCAN+rVV10."}, {"quantity": "energy of the whole removal from this site", "definition": "[the starting surface] + 2 CH₃COOH → [the surface without its Al atom and 3 F] + AlF(CH₃COO)₂ + 2 HF", "eV": {"r²SCAN+rVV10": 4.01, "HSE06-D3(BJ)": 3.85, "rev-vdW-DF2": 3.59, "RPBE": 2.78, "ωB97M-V": 3.88}, "agreement": "The 4 methods with dispersion agree on the sign, and span 0.42 eV, or 10% of r²SCAN+rVV10's value. RPBE, without dispersion, has the same sign as r²SCAN+rVV10."}], "states": {"about": "All of these are r²SCAN+rVV10's, unless a key names another method. An atom's number is its place in the cell, and a bonded neighbour is any atom within about 1.3 times the sum of the covalent radii. A slab's gap and edges are those of the whole thin slab at its k-points, surface states and underside included, so they aren't the material's own. Where a molecule has no bound empty level, its LUMO is a state of its box. The dipole is the whole cell's, and is positive where its positive end is on top. Numbers differ from state to state. Positions are those of the reacting atom, its ligands and their bonded neighbours, or of the atoms around a vacancy, with the vacuum along +z.", "each": [{"state": "the starting surface", "formula": "Al₅₆O₇₀F₂₈", "other_starts_relaxed_by_dft_lie_higher_by_eV": [0.2, 0.27, 0.4, 0.97], "bonded_neighbours_Å": {"Al144": "F136 1.73, F149 1.85, F150 1.91, O127 1.89, O125 1.92, O121 1.93"}, "bonds_that_tie_it_to_the_surface_Å": {"Al144": [1.73, 1.85, 1.89, 1.91, 1.92, 1.93]}, "bader_charges_e": {"Al144": 2.62}, "gap_eV": {"r²SCAN+rVV10": 5.84, "HSE06-D3(BJ)": 6.89}, "band_edges_from_the_vacuum_eV": {"r²SCAN+rVV10": {"highest_filled": -8.89, "lowest_empty": -3.05}, "HSE06-D3(BJ)": {"highest_filled": -9.8, "lowest_empty": -2.9}}, "dipole_e_Å": 0.89, "positions_Å": "O121 10.51 3.51 14.92; O125 9.64 1.13 14.73; O127 12.09 1.51 14.76; F136 9.49 2.67 16.96; Al144 10.77 1.96 16.04; F149 10.54 0.27 16.77; F150 12.40 2.51 16.88"}, {"state": "the surface with 1 CH₃COO on its Al atom and 1 F fewer", "formula": "Al₅₆C₂H₃O₇₂F₂₇", "other_starts_relaxed_by_dft_lie_higher_by_eV": [0.2, 0.38, 0.52, 0.52, 1.53, 1.53, 1.75], "bonded_neighbours_Å": {"Al143": "F135 1.76, F150 1.92, O157 1.83, O127 1.88, O121 1.94, O125 1.94"}, "bonds_that_tie_it_to_the_surface_Å": {"Al143": [1.76, 1.88, 1.92, 1.94, 1.94]}, "ligands'_bonds_to_metal_atoms_Å": ["CH₃COO: O154–Al144 1.76, O157–Al143 1.83"], "rise_from_its_starting_place_Å": 0.06, "bader_charges_e": {"Al143": 2.62, "O154": -1.39, "O157": -1.37, "sum over the ligands": -0.83}, "gap_eV": {"r²SCAN+rVV10": 5.16, "HSE06-D3(BJ)": 6.49}, "dipole_e_Å": 1.58}, {"state": "the surface with 2 CH₃COO on its Al atom and 2 F fewer", "formula": "Al₅₆C₄H₆O₇₄F₂₆", "other_starts_relaxed_by_dft_lie_higher_by_eV": [0.24, 0.24, 0.28, 0.31, 1.52, 1.52, 1.6, 1.86], "bonded_neighbours_Å": {"Al143": "F135 1.77, O160 1.86, O156 1.87, O127 1.88, O121 1.91, O125 2.03"}, "bonds_that_tie_it_to_the_surface_Å": {"Al143": [1.77, 1.88, 1.91, 2.03]}, "ligands'_bonds_to_metal_atoms_Å": ["CH₃COO: O153–Al144 1.76, O156–Al143 1.87", "CH₃COO: O160–Al143 1.86, O163–Al142 1.79"], "rise_from_its_starting_place_Å": 0.1, "bader_charges_e": {"Al143": 2.61, "O153": -1.4, "O156": -1.35, "O160": -1.39, "O163": -1.38, "sum over the ligands": -1.69}, "gap_eV": {"r²SCAN+rVV10": 5.43, "HSE06-D3(BJ)": 6.76}, "band_edges_from_the_vacuum_eV": {"r²SCAN+rVV10": {"highest_filled": -7.76, "lowest_empty": -2.33}, "HSE06-D3(BJ)": {"highest_filled": -8.64, "lowest_empty": -1.89}}, "dipole_e_Å": 1.86, "positions_Å": "O121 10.49 3.51 14.87; O125 9.68 1.11 14.85; O127 12.19 1.51 14.93; F135 9.39 2.68 16.91; Al142 9.80 -0.63 15.30; Al143 10.88 2.13 16.13; Al144 13.83 1.35 15.66; O153 13.85 2.11 17.25; C154 13.14 3.14 17.56; C155 13.76 4.17 18.41; O156 11.96 3.28 17.14; H157 14.62 4.58 17.87; H158 14.16 3.71 19.31; H159 13.06 4.97 18.64; O160 11.25 0.79 17.37; C161 10.75 -0.31 17.75; C162 11.30 -0.99 18.95; O163 9.84 -0.88 17.07; H164 12.19 -1.54 18.61; H165 11.61 -0.26 19.69; H166 10.59 -1.71 19.34"}, {"state": "CH₃COOH", "formula": "C₂H₄O₂", "bonded_neighbours_Å": {"H1": "O2 0.97"}, "bader_charges_e": {"H1": 0.59, "O5": -1.23}}, {"state": "HF", "formula": "HF", "bonded_neighbours_Å": {"H1": "F2 0.92"}, "bader_charges_e": {"H1": 0.72, "F2": -0.72}}, {"state": "the surface without its Al atom and 3 F", "formula": "Al₅₅O₇₀F₂₅", "other_starts_relaxed_by_dft_lie_higher_by_eV": [0.55, 0.56, 0.66, 0.76, 0.76, 0.93], "bonded_neighbours_Å": {"O125": "Al143 1.69, Al119 1.81, Al106 1.92", "O127": "Al144 1.74, Al113 1.78, Al106 1.87", "O121": "Al141 1.74, Al117 1.78, Al106 1.86", "Al141": "F147 1.64, F134 1.88, O133 1.74, O121 1.74", "Al143": "O125 1.69, O120 1.70, O129 1.71", "F148": "Al144 1.64", "Al119": "O133 1.77, O125 1.81, O88 1.90, O101 1.94, O98 2.00, F136 1.81", "F136": "Al119 1.81, Al110 1.83"}, "gap_eV": {"r²SCAN+rVV10": 5.66, "HSE06-D3(BJ)": 6.65}, "dipole_e_Å": 0.97, "positions_Å": "Al119 8.04 1.61 13.92; O121 10.47 3.60 14.77; O125 9.54 1.13 14.81; O127 12.18 1.55 14.78; F136 6.96 0.37 14.67; Al141 8.96 3.99 15.53; Al143 9.84 -0.53 15.00; F148 13.44 2.67 17.14"}, {"state": "AlF(CH₃COO)₂", "formula": "AlC₄H₆O₄F", "bonded_neighbours_Å": {"Al1": "F2 1.65, O3 1.87, O10 1.87, O6 1.94, O13 1.94, C4 2.24, C11 2.24"}, "bader_charges_e": {"Al1": 2.59, "F2": -0.88, "O3": -1.34, "O6": -1.32, "O10": -1.34, "O13": -1.32}, "homo_lumo_gap_eV": {"r²SCAN+rVV10": 6.3, "HSE06-D3(BJ)": 7.67}, "positions_Å": "Al1 7.34 10.38 9.18; F2 6.38 10.17 10.50; O3 7.25 12.00 8.25; C4 8.23 12.43 8.95; C5 8.74 13.82 8.79; O6 8.70 11.62 9.80; H7 8.88 14.03 7.73; H8 7.98 14.51 9.16; H9 9.66 13.95 9.34; O10 8.49 9.00 8.66; C11 7.58 8.58 7.86; C12 7.78 7.36 7.04; O13 6.52 9.27 7.83; H14 8.75 7.41 6.54; H15 7.81 6.50 7.71; H16 6.98 7.24 6.32"}, {"state": "AlF₃", "formula": "AlF₃", "bonded_neighbours_Å": {"Al1": "F4 1.63, F3 1.63, F2 1.63"}, "bader_charges_e": {"Al1": 2.6, "F4": -0.87}}]}, "run_times": ["r²SCAN+rVV10 relaxation in our DFT code, with the learned potential PET-MAD choosing the steps, 37 runs (150 to 166 atoms): 70 to 571 s each on 16 vCPUs (AMD EPYC, AMD EPYC 9755, Intel Xeon, Intel Xeon 6975P-C).", "r²SCAN+rVV10 single point in our DFT code, with a search for lower electronic states, 36 runs (150 to 166 atoms): 54 to 237 s each on 16 vCPUs (AMD EPYC, AMD EPYC 9755, Intel Xeon, Intel Xeon 6975P-C).", "search for low forms with the learned potential PET-MAD and D3(BJ), 12 runs (150 to 166 atoms): 729 to 7,473 s each on 16 vCPUs (AMD EPYC, Intel Xeon).", "search for low forms with the learned potential PET-MAD and D3(BJ), 2 runs (154 atoms): 2,964 to 3,187 s each on 32 vCPUs (AMD EPYC, Intel Xeon).", "rev-vdW-DF2 single point in our DFT code, with a search for lower electronic states, 5 runs (150 to 166 atoms): 84 to 110 s each on 16 vCPUs (AMD EPYC 9755, Intel Xeon).", "RPBE single point in our DFT code, with a search for lower electronic states, 5 runs (150 to 166 atoms): 61 to 93 s each on 16 vCPUs (AMD EPYC 9755, Intel Xeon).", "HSE06-D3(BJ) single point in our DFT code, with a search for lower electronic states, 5 runs (150 to 166 atoms): 13 to 21 s each on one H100.", "ωB97M-V single point in our DFT code, with a search for lower electronic states, 5 runs (150 to 166 atoms): 32 to 40 s each on one H100.", "search for a molecule's low forms with the learned potential OrbMol-v2, 4 runs (2 to 16 atoms): 14 to 62 s each on 8 vCPUs (AMD EPYC, Intel Xeon).", "r²SCAN+rVV10 relaxation of a molecule in our DFT code, with the learned potential OrbMol-v2 choosing the steps, 4 runs (2 to 16 atoms): 12 to 44 s each on 16 vCPUs (AMD EPYC).", "r²SCAN+rVV10 single point of a molecule in our DFT code, with a search for lower electronic states, 3 runs (2 to 8 atoms): 29 to 40 s each on 8 vCPUs (AMD EPYC).", "rev-vdW-DF2 single point of a molecule in our DFT code, with a search for lower electronic states, 3 runs (2 to 8 atoms): 18 to 25 s each on 8 vCPUs (AMD EPYC).", "RPBE single point of a molecule in our DFT code, with a search for lower electronic states, 3 runs (2 to 8 atoms): 9 to 12 s each on 8 vCPUs (AMD EPYC).", "HSE06-D3(BJ) single point of a molecule in our DFT code, with a search for lower electronic states, 3 runs (2 to 8 atoms): 19 to 28 s each on 8 vCPUs (AMD EPYC).", "ωB97M-V single point of a molecule in our DFT code, with a search for lower electronic states, 3 runs (2 to 8 atoms): 63 to 117 s each on 8 vCPUs (AMD EPYC).", "r²SCAN+rVV10 single point of a molecule in our DFT code, with a search for lower electronic states (16 atoms): 50 s on 16 vCPUs (AMD EPYC).", "rev-vdW-DF2 single point of a molecule in our DFT code, with a search for lower electronic states (16 atoms): 27 s on 16 vCPUs (AMD EPYC).", "RPBE single point of a molecule in our DFT code, with a search for lower electronic states (16 atoms): 59 s on 16 vCPUs (Intel Xeon).", "HSE06-D3(BJ) single point of a molecule in our DFT code, with a search for lower electronic states (16 atoms): 65 s on 16 vCPUs (Intel Xeon).", "ωB97M-V single point of a molecule in our DFT code, with a search for lower electronic states (16 atoms): 95 s on 16 vCPUs (AMD EPYC)."]}